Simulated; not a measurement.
{"formula": "CsSb2Br7", "space_group": "P-1", "property": "spin–orbit splittings at the band edges", "method": {"name": "r²SCAN with spin–orbit coupling", "program": "dft", "known_error": "In our tests on 11 semiconductors with no atom heavier than tellurium, r²SCAN's split-off energies were typically 5% under the measured ones (in Carrier and Wei, arXiv:cond-mat/0403409), while its gaps are usually too narrow, and its spin splittings have had only one test against measurement (Sakano et al., arXiv:1205.3005)."}, "notes": ["The bands, and so the gap, were made self-consistent with spin–orbit coupling, with no atom moved.", "The crystal has an inversion, which with time reversal keeps every level twofold, so no band's spins are split.", "Coordinates of k are in the reciprocal axes of the conventional cell.", "The remaining notes are on the crystal's structure and ground state.", "The gap of a halide in r²SCAN+rVV10 is typically 25 to 35% too narrow, by our tests.", "With spin–orbit coupling a gap in r²SCAN+rVV10 is usually too narrow, so it needn't be nearer the real one than the gap without."], "structure": {"cell": {"a": 7.534, "b": 9.423, "c": 10.447, "alpha": 77.68, "beta": 84.51, "gamma": 76.98}, "sites": [["Cs", "2i", 0.1077, 0.1499, 0.1826], ["Sb", "2i", 0.1895, 0.2913, 0.5633], ["Sb", "2i", 0.3696, 0.6496, 0.1203], ["Br", "2i", 0.0087, 0.7804, 0.1624], ["Br", "2i", 0.1187, 0.6436, 0.558], ["Br", "2i", 0.2338, 0.0156, 0.5558], ["Br", "2i", 0.2562, 0.4823, 0.9424], ["Br", "2i", 0.3802, 0.8651, 0.9249], ["Br", "2i", 0.3883, 0.3428, 0.3449], ["Br", "2i", 0.4588, 0.8066, 0.2835]], "relaxed_in": "r²SCAN+rVV10", "starting_structure": "a guess, made by putting other elements into another crystal's structure, and relaxing or resizing it with learned potentials"}, "values": {"r²SCAN_gap_without_the_coupling_eV": 2.97, "r²SCAN_gap_with_the_coupling_eV": 2.86, "valence_top_at": "near k = (0.17, 0.25, −0.17)", "conduction_bottom_at": "near k = (−0.42, 0.33, 0.25)", "valence_spin_splitting_meV": 0, "valence_spin_splitting_coefficient_α_eV_Å": 0, "conduction_spin_splitting_meV": 0, "conduction_spin_splitting_coefficient_α_eV_Å": 0}, "ground_state": {"method": "r²SCAN+rVV10", "program": "dft", "energy_above_hull_meV_per_atom": 0, "magnetic_order": "none"}, "notes_on_the_results": {"notes": ["Without the coupling, neither edge is a threefold level that lies clear of the other bands, so no split-off energy is given."]}, "run_times": {"this_property": ["r²SCAN single point (20 atoms, 12 k-points): 22 s on 4 vCPUs (Intel Xeon).", "r²SCAN single point (20 atoms, 60 k-points): 28 s on 16 vCPUs (Intel Xeon).", "r²SCAN single point with band energies, 3 runs (20 atoms, 12 k-points): from 11 s (bands at 66 k-points) to 53 s (bands at 60 k-points) on 16 vCPUs, summing to 78 s.", "r²SCAN+SOC single point with band energies (20 atoms, 12 k-points, with a search for the band edges over many further k-points): 42 s on 16 vCPUs (Intel Xeon).", "Together these used 41 vCPU-minutes."]}}